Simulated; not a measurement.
{"formula": "Cd2SiAs4", "space_group": "Pnma", "property": "point defect", "of": {"defect": "Sn on As's site", "site": ["As", "4c", 0.1099, 0.25, 0.4264]}, "method": {"name": "HSE06 supercell at one k-point, with the atoms held where r²SCAN left them after a search in PBEsol, and corrected for its size", "program": "VASP 6.6.1, with our DFT code for the band gap and the permittivities, and pydefect 0.10.1 for the correction"}, "notes": ["Only the nearest neighbours are listed, so longer bonds may be left out.", "A shallow level's depth isn't the hybrid's own, since the model takes its mass and permittivity from the study in r²SCAN."], "values": {"host_band_gap_eV": 0.77, "stable_charges": [0, -1], "transition_levels": [{"charges": "0/-1", "above_valence_band_eV": 0.02, "below_conduction_band_eV": 0.75, "kind": "shallow acceptor"}]}, "structure": {"cell": {"a": 7.279, "b": 7.362, "c": 12.652}, "sites": [["Cd", "8d", 0.0986, 0.0158, 0.13], ["Si", "4c", 0.4187, 0.25, 0.9195], ["As", "4c", 0.1049, 0.25, 0.9625], ["As", "4c", 0.1099, 0.25, 0.4264], ["As", "8d", 0.0389, -0.005, 0.673]], "relaxed_in": "r²SCAN", "starting_structure": "a guess, made by putting other elements into another crystal's structure, and relaxing or resizing it with learned potentials"}, "ground_state": {"method": "r²SCAN", "program": "our DFT code", "energy_above_hull_meV_per_atom": 6, "magnetic_order": "none"}, "notes_on_the_results": {"notes": ["Charges from +1 to −1 were calculated, in a supercell of 56 atoms whose images lie 10.4 Å apart. There, at one mean-value k-point, away from Γ, VASP relaxed ten defect structures with PBEsol, and then, with r²SCAN, the best at each charge that the defect held. A relaxation stops, often at its first step in the second functional, once it is predicted to gain under 4 meV more in the first or 8 meV in the second, and that gain is counted. One that runs out of steps may have up to 50 meV left. The size correction (after Kumagai and Oba) uses a static permittivity of 15.3 to 17.7 by axis. Of three sites it is on the one that is lowest at a charge of −1, by 0.28 and 0.41 eV in PBEsol. Its other charges were started only there, and on another site its levels may differ.", "VASP then ran HSE06 on two of the defect's structures and on the perfect cell, with the atoms held. Those are the states that were stable in r²SCAN or might become so, and the hybrid hasn't tested any other charge. The valence-band top is the perfect cell's highest level, moved by r²SCAN's step from its k-point to the true top, and the gap of 0.8 eV is HSE06's by our DFT code.", "As the Fermi level rises through the gap, the defect's charge goes from 0 to −1. (0/−1) is shallow: no deeper state of its hole was found, and a hydrogen-like model with a calculated band mass of 0.4 free-electron masses binds it by roughly 0.02 eV. No positive state was found to be stable in the gap.", "Counting from the valence-band top, the study from r²SCAN's energies, in the same gap, has (0/−1) shallow, about 0.02 eV from the valence-band top by a hydrogen-like model.", "At a charge of −1, it has 1 Si at 2.62 Å and 2 As at 2.66 Å, where As had 1 Si at 2.39 Å and 2 As at 2.45 Å, and lies 0.4 Å off the site.", "The remaining notes are on the crystal's structure and ground state.", "At its size, the gap in r²SCAN is typically 20 to 40% too narrow, by our tests, and can be under half the real one."], "on_the_method": {"known_error": "Only two deep acceptors' levels were checked, which were 0.06 and 0.13 eV deeper than measured."}}, "run_times": {"this_property": ["Our DFT code, r²SCAN single point (28 atoms, 18 k-points): 19 s on 4 vCPUs (Intel Xeon).", "Our DFT code, HSE06 single point with band energies (28 atoms, 24 k-points, bands at 4 k-points): 5.4 min on 32 vCPUs (Intel Xeon).", "Our DFT code, r²SCAN single point with band energies (28 atoms, 32 k-points, bands at 4 k-points): 17 s on 16 vCPUs (Intel Xeon).", "Our DFT code, r²SCAN DFPT Γ-point phonons, permittivity and Born charges with their ground state (28 atoms, 36 k-points, 144-point k-mesh for the density and further k-points of its own for the field's response): 10 min on 16 vCPUs (Intel Xeon).", "pydefect, finite-size charge corrections, 10 runs: 2 to 3 s each on 4 vCPUs (AMD EPYC), summing to 26 s.", "Its runs, timed or not, include those on the perfect crystal, and the semilocal search for the defect's structures."]}}